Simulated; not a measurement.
{"formula": "Si3N4", "space_group": "P31c", "property": "core-level shift in X-ray photoemission", "of": {"line": "N 1s", "reference": "TiN, in space group 225"}, "method": {"name": "r²SCAN without spin–orbit coupling, with a core electron taken out of one atom in a supercell of 84 atoms, and the valence electrons relaxed (ΔSCF). Our own script subtracts the reference crystal's result", "program": "VASP 6.6.1, with our DFT code and pydefect 0.10.1 for a charged supercell's images", "known_error": "In our tests on 31 lines of mostly covalent crystals with a gap and no oxygen or halogen, it missed the measured shifts by 0.3 eV on average, usually too high, and by about 0.9 in diamond, AlN and ZnS, while in ionic oxides most shifts were about 1 eV too high."}, "notes": ["The hole leaves the supercell charged. The screening part includes a correction of +0.53 eV for its periodic images, with the electrons' permittivity of 4.0 that our DFT code gives in r²SCAN.", "Counted from the valence band's top, as the known error's measurements of such crystals are too, a shift tells as much of that top as of the atom's charge. Counted from the Fermi level, as most spectra are, the line would lie higher by up to that top's real distance from the conduction band. The top is r²SCAN's, whose error differs between kinds of state, so a small shift between two crystals with unlike tops may be the functional's.", "The sites of N are numbered as the structure lists them, and a value without a site is the mean over its atoms.", "A positive shift is a higher binding energy than the reference's. The initial-state part is from the level's depth in the ground state, and the screening part is positive where the hole is screened less well than in the reference. Satellites, vibrations and surfaces are left out.", "The level's depth is from the crystal's own cell, and the screening part from two runs of the supercell with the same settings, with the hole and without. There the hole's atom is a species of its own, and the others may have softer PAW files.", "The reference was calculated at its measured structure.", "The remaining notes are on the crystal's structure and ground state.", "The gap in r²SCAN is typically 20 to 30% too narrow, by our tests."], "values": {"binding_energy_from_the_valence_band_top_eV": 396.24, "binding_energy_shift_eV": -0.93, "initial_state_part_eV": -2.83, "screening_part_eV": 1.9, "binding_energy_from_the_valence_band_top_by_site_eV": {"N1": 396.26, "N2": 395.87, "N3": 396.26, "N4": 396.34}, "binding_energy_shift_by_site_eV": {"N1": -0.91, "N2": -1.3, "N3": -0.91, "N4": -0.83}, "initial_state_part_by_site_eV": {"N1": -2.84, "N2": -3.2, "N3": -2.82, "N4": -2.7}, "screening_part_by_site_eV": {"N1": 1.93, "N2": 1.91, "N3": 1.91, "N4": 1.87}, "counted_from": "the valence band's top", "reference_counted_from": "the Fermi level"}, "structure": {"cell": {"a": 7.752, "c": 5.62}, "sites": [["Si", "6c", 0.082, 0.5125, 0], ["Si", "6c", 0.0863, 0.8329, 0.2921], ["N", "2a", 0, 0, 0.2927], ["N", "2b", "1/3", "2/3", 0.9444], ["N", "6c", 0.0034, 0.6852, 0.0386], ["N", "6c", 0.0455, 0.3902, 0.2727]], "relaxed_in": "r²SCAN", "starting_structure": "a calculated one from the Materials Project"}, "ground_state": {"method": "r²SCAN", "program": "our DFT code", "energy_above_hull_meV_per_atom": 0, "magnetic_order": "none"}, "run_times": {"this_property": ["Our DFT code, r²SCAN DFPT permittivity and Born charges with their ground state (28 atoms, 36 k-points, 36-point k-mesh for the density and further k-points of its own for the field's response): 14 s on 16 vCPUs (AMD EPYC).", "pydefect, image-charge correction: 2 s on 4 vCPUs (AMD EPYC).", "Its runs, timed or not, include those on its reference."]}}